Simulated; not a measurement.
{"formula": "Ca3Bi2", "space_group": "P-3m1", "property": "electric field gradients and quadrupole couplings", "method": {"name": "r²SCAN+rVV10", "program": "dft", "known_error": "In our tests on 74 crystals, 83 quadrupole couplings of various elements lay typically 10% from the measured ones, and within 25% four times in five, though small ones can be far off."}, "notes": ["The gradients are for atoms at rest. Vzz is the tensor's principal value of largest size. A coupling is the size of eQVzz/h, for the isotope's tabulated quadrupole moment Q (Stone, IAEA, INDC(NDS)-0833, 2021, and for Bi arXiv:2503.19488). A site's number counts its element's sites in the structure's order. The gradients are calculated with harder PAW data than usual, which can change the gradients at elements other than Bi by about a tenth.", "Spin–orbit coupling is left out, which can move the gradients at and beside Bi. In our tests it moved some heavy elements' by next to nothing, and Bi's in Bi₂Se₃ by over half.", "The remaining notes are on the crystal's structure and ground state.", "Without spin–orbit coupling, the gap in r²SCAN+rVV10 of a compound of Pb, Bi or Po can be far wider than the real one, as it is in PbTe and Bi₂Te₃.", "With spin–orbit coupling a gap in r²SCAN+rVV10 is usually too narrow, so it needn't be nearer the real one than the gap without."], "caution": "The crystal's structure or ground state is in some doubt; see the notes after the results.", "structure": {"cell": {"a": 5.206, "c": 7.456}, "sites": [["Ca", "1a", 0, 0, 0], ["Ca", "2d", "1/3", "2/3", 0.3376], ["Bi", "2d", "1/3", "2/3", 0.7802]], "relaxed_in": "r²SCAN+rVV10", "starting_structure": "a calculated one from the Open Quantum Materials Database"}, "values": {"sites": {"Ca1": {"Vzz_1e21_V_per_m2": 0.52, "asymmetry": 0.0, "isotope": "43Ca", "quadrupole_coupling_size_MHz": 0.508, "highest_NQR_line_MHz": 0.109}, "Ca2": {"Vzz_1e21_V_per_m2": 0.76, "asymmetry": 0.0, "isotope": "43Ca", "quadrupole_coupling_size_MHz": 0.745, "highest_NQR_line_MHz": 0.16}, "Bi": {"Vzz_1e21_V_per_m2": 4.74, "asymmetry": 0.0, "Vzz_axis": "along c (towards a neighbouring Ca)", "isotope": "209Bi", "quadrupole_coupling_size_MHz": 48.4, "highest_NQR_line_MHz": 8.07}}}, "ground_state": {"method": "r²SCAN+rVV10", "program": "dft", "energy_above_hull_meV_per_atom": 27, "magnetic_order": "none"}, "notes_on_the_results": {"notes": ["By Löwdin's projections, Bi's p orbital along the axis of Vzz holds 1.43 electrons, and the two across it 1.44 each on average. These counts move charge from anions to cations, so they compare only between sites with like neighbours, and to about 0.03 electron. In our tests an imbalance of under 0.2 electron followed the gradient poorly.", "The remaining notes are on the crystal's structure and ground state.", "The crystal lies 27 meV per atom above another structure of this formula, one from our own calculations in space group Pnma."]}, "run_times": {"this_property": ["r²SCAN+rVV10 single point with electric field gradients (5 atoms, 240 k-points, 800 eV cutoff): 16 s on 4 vCPUs (AMD EPYC).", "r²SCAN+rVV10 single point (5 atoms, 240 k-points): 9 s on 4 vCPUs (AMD EPYC).", "Together these used 1.7 vCPU-minutes."]}}